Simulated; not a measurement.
{"formula": "ScRh2Ga", "space_group": "Fm-3m", "property": "optical response and colour of a metal", "method": {"name": "r²SCAN", "program": "dft", "known_error": "In our tests on 21 metals, its reflectance near 633 nm missed the measured one by 4 percentage points in the median, but by 19 to 28 in copper, TiN and AuAl₂, and in an earlier test by 38 in VN."}, "notes": ["The spectrum is that of independent particles, without local fields or spin–orbit coupling. The free electrons' damping isn't calculated, but taken as 0.1 eV. The transitions between bands are smeared by 0.1 eV, and their lifetimes, which would smooth peaks and dips, are left out.", "A reflectance is a flat surface's at normal incidence, and the colour is that of its mirror reflection in daylight. They and ε are means over polarisations. The film is free-standing and has that mean ε, and the sunlight is AM1.5G. The sphere is far smaller than the wavelength, and a value for a range is a mean over photon energy. The dip is the lowest clear local minimum from 390 to 750 nm, and its place is only rough.", "The lowest plasmon is taken as the first energy at which ε₁ rises through zero with an ε₂ under 2, or under 5 if that zero is sharp. The strongest peak of energy loss can lie far higher. Over 8 eV ε₁ often grazes zero, so the plasmon can be many eV wide, and another zero could have counted. Its energy hasn't been tested against measurement."], "structure": {"cell": {"a": 6.184}, "sites": [["Sc", "4a", 0, 0, 0], ["Rh", "8c", 0.25, 0.25, 0.25], ["Ga", "4b", 0.5, 0.5, 0.5]], "relaxed_in": "r²SCAN", "starting_structure": "a calculated one from the Open Quantum Materials Database"}, "values": {"unscreened_plasma_energy_of_free_electrons_eV": 3.02, "lowest_plasmon_eV": 14.34, "interband_onset_eV": null, "reflectance_percent": {"450 nm": 43, "550 nm": 48, "633 nm": 55, "650 nm": 55}, "permittivity_at_633_nm": {"ε1": -1.7, "ε2": 20}, "dip_in_reflectance": {"wavelength_nm": 500, "reflectance_percent": 34}, "interband_ε2": {"0.5 eV": 42, "0.75 eV": 46, "1 eV": 40, "1.25 eV": 32, "1.5 eV": 26, "2 eV": 19, "3 eV": 15, "5 eV": 16}, "plasmonic_quality_−ε1/ε2_at_633_nm": 0.09, "colour_CIELAB": {"L*": 74, "a*": 9, "b*": 7, "C*": 11}, "sunlight_absorbed_by_an_opaque_piece_percent": 46, "daylight_through_a_10_nm_film_percent": 33, "absorption_of_a_small_sphere_in_water_um2_per_um3": {"400 to 700 nm": 15, "700 to 1350 nm": 4.7}, "mean_interband_ε2_from_800_to_2500_nm": 37}, "ground_state": {"method": "r²SCAN", "program": "dft", "energy_above_hull_meV_per_atom": 0, "magnetic_order": "none"}, "notes_on_the_results": {"notes": ["The mean ε₁ first rises through zero at 0.38 eV, but with an ε₂ of 53 that is too damped to count as a plasmon. The lowest zero that is sharp, or has little loss, is the plasmon at 14.34 eV.", "Up to 8 eV, the mean ε₂ of the transitions between bands has local peaks of 46 at 0.7 eV, 15 at 2.9 eV, 17 at 4.1 eV and 16 at 5.0 eV. It is already over 1 at 0.3 eV, the lowest energy that is looked at, so no onset is given. A clear window, in which it stays under 1 just above the plasmon, is looked for only where the plasmon lies under 5 eV.", "Between 0.5 and 5 eV, a small sphere of it in water absorbs with its most prominent peak at 2.35 eV, where its cross-section for each volume is 22 μm² per μm³ and ε is 0.44 + 9.9i. By 5 eV that cross-section has risen further, to 32. The sphere's plasmon needs ε₁ near −3.5 and a small ε₂."]}, "run_times": {"this_property": ["r²SCAN single point with independent-particle optics (4 atoms, 1,024 k-points, 34 empty bands): 91 s on 4 vCPUs (AMD EPYC)."]}}